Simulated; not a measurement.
{"formula": "NbVMo6", "space_group": "Amm2", "property": "orbital make-up of the electronic states", "method": {"name": "r²SCAN, with Löwdin's projections of the states", "program": "our DFT code", "known_error": "In our tests on 61 crystals, our DFT code and VASP agreed within 0.05 eV on a centre and 1 point on a share nine times in ten, but another choice of orbitals often changes a share by 10 to 60% of itself, and typically moves a centre by 0.1 eV, or by 0.3 for an early metal's d and 0.7 for a metal's p."}, "notes": ["Our DFT code projects the states on free atoms' orbitals, made orthogonal by Löwdin's method, and our own script averages over energy, so counts and shares are approximate.", "A shell's centre is the mean energy of the middle 80% of its filled states, over all its element's atoms, and its marks are the means around their 10% and 90% points. Its count includes its share of the bonds, so a formally empty shell has one too.", "Energies are from the Fermi level, and states are counted down to −17 eV. A shell may have gaps between its marks, so its centre is a mean and needn't be a level. Weight in a distant band can pull a mark far out, and the centre too.", "Densities of states are of both spins, and are converged to about 5%, except beside narrow peaks and in dips. Those at the Fermi level are averaged over about 0.1 eV, so beside a steep edge they take in its tail.", "The rest of the states lies in shells that aren't named, such as most elements' outer s, or in no orbital, as between the atoms. Most metals' empty p shells aren't projected on, so their neighbours' counts and shares take in part of that weight."], "values": {"filled_shells": {"Nb 4d": {"electrons_per_atom": 4.2, "centre_eV": -2.56, "lower_mark_eV": -4.4, "upper_mark_eV": -0.9}, "V 3d": {"electrons_per_atom": 3.8, "centre_eV": -1.79, "lower_mark_eV": -3.7, "upper_mark_eV": -0.6}, "Mo 4d": {"electrons_per_atom": 5.2, "centre_eV": -2.62, "lower_mark_eV": -4.4, "upper_mark_eV": -0.9}}, "states_at_the_fermi_level_per_eV_per_atom": 0.48, "mean_states_per_eV_per_atom_in_ranges_from_the_fermi_level": {"−1.5 to 0 eV": 0.99, "−0.3 to 0 eV": 0.43, "0 to 0.3 eV": 0.55, "0 to 1.5 eV": 0.78}, "shares_at_the_fermi_level_percent": {"Mo 4d": 61, "V 3d": 14, "Nb 4d": 8, "the rest": 18}, "states_at_the_fermi_level_per_eV_per_atom_of_its_element": {"Nb 4d": 0.29, "V 3d": 0.53, "Mo 4d": 0.39}}, "structure": {"cell": {"a": 4.449, "b": 6.301, "c": 8.893}, "sites": [["Nb", "2a", 0, 0, 0], ["V", "2b", 0.5, 0, 0.2478], ["Mo", "2a", 0, 0, 0.4956], ["Mo", "2b", 0.5, 0, 0.7478], ["Mo", "4d", 0, 0.2482, 0.2482], ["Mo", "4e", 0.5, 0.2474, 0.4977]], "relaxed_in": "r²SCAN", "starting_structure": "a calculated one from the Alexandria database"}, "ground_state": {"method": "r²SCAN", "program": "our DFT code", "energy_above_hull_meV_per_atom": 15, "magnetic_order": "none"}, "notes_on_the_results": {"notes": ["Within 1.5 eV of the Fermi level the density of states, per eV and atom and averaged over about 0.1 eV, is highest (1.60) at −1.15 eV. Within 1.5 eV of the Fermi level it is lowest (0.41) at −0.10 eV."]}, "run_times": {"this_property": ["Our DFT code, r²SCAN single point with density of states (8 atoms, 392 k-points, 2,535-point k-mesh for the density of states): 39 s on 16 vCPUs (AMD EPYC)."]}}